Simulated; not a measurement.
{"formula": "Ba2Sr3Pd2", "space_group": "C2/m", "property": "orbital make-up of the electronic states", "method": {"name": "r²SCAN, with Löwdin's projections of the states", "program": "our DFT code", "known_error": "In our tests on 61 crystals, our DFT code and VASP agreed within 0.05 eV on a centre and 1 point on a share nine times in ten, but another choice of orbitals often changes a share by 10 to 60% of itself, and typically moves a centre by 0.1 eV, or by 0.3 for an early metal's d and 0.7 for a metal's p."}, "notes": ["Our DFT code projects the states on free atoms' orbitals, made orthogonal by Löwdin's method, and our own script averages over energy, so counts and shares are approximate.", "A shell's centre is the mean energy of the middle 80% of its filled states, over all its element's atoms, and its marks are the means around their 10% and 90% points. Its count includes its share of the bonds, so a formally empty shell has one too.", "Energies are from the Fermi level, and states are counted down to −12 eV, or −17 for Ba 5p. A shell may have gaps between its marks, so its centre is a mean and needn't be a level. Weight in a distant band can pull a mark far out, and the centre too.", "Densities of states are of both spins, and are converged to about 5%, except beside narrow peaks and in dips. Those at the Fermi level are averaged over about 0.1 eV, so beside a steep edge they take in its tail.", "The rest of the states lies in shells that aren't named, such as most elements' outer s, or in no orbital, as between the atoms. Most metals' empty p shells aren't projected on, so their neighbours' counts and shares take in part of that weight.", "The empty d shells of Ba and Sr are projected on for the shares, and not for the counts.", "The d shells of Ba and Sr are wide enough to take in part of the neighbours' states, so their weight at the Fermi level can be too high.", "These states are calculated without spin–orbit coupling, which would split Ba 5p."], "structure": {"cell": {"a": 14.311, "b": 4.297, "c": 10.359, "beta": 117.07}, "sites": [["Ba", "4i", 0.3217, 0, 0.2053], ["Sr", "2a", 0, 0, 0], ["Sr", "4i", 0.1239, 0, 0.4207], ["Pd", "4i", 0.3247, 0, 0.7557]], "relaxed_in": "r²SCAN", "starting_structure": "a calculated one from the Alexandria database"}, "values": {"filled_shells": {"Ba 5p": {"electrons_per_atom": 6.0, "centre_eV": -14.39, "lower_mark_eV": -14.6, "upper_mark_eV": -14.3}, "Pd 4d": {"electrons_per_atom": 9.7, "centre_eV": -2.78, "lower_mark_eV": -3.0, "upper_mark_eV": -2.6}}, "states_at_the_fermi_level_per_eV_per_atom": 0.56, "mean_states_per_eV_per_atom_in_ranges_from_the_fermi_level": {"−1.5 to 0 eV": 0.54, "−0.3 to 0 eV": 0.55, "0 to 0.3 eV": 0.79, "0 to 1.5 eV": 1.17}, "shares_at_the_fermi_level_percent": {"Ba 5d": 39, "Sr 4d": 37, "Pd 4d": 2, "the rest": 21}, "states_at_the_fermi_level_per_eV_per_atom_of_its_element": {"Ba 5d": 0.76, "Sr 4d": 0.48, "Pd 4d": 0.049}}, "ground_state": {"method": "r²SCAN", "program": "our DFT code", "energy_above_hull_meV_per_atom": 33, "magnetic_order": "none"}, "notes_on_the_results": {"notes": ["Within 1.5 eV of the Fermi level the density of states, per eV and atom and averaged over about 0.1 eV, is highest (1.58) at +1.00 eV. Within 1.5 eV of the Fermi level it is lowest (0.15) at the lower end of that range."]}, "run_times": {"this_property": ["Our DFT code, r²SCAN single point with density of states, 2 runs (7 atoms, 9×9×9 k-mesh, 17×17×17 k-mesh for the density of states): 1.9 min each on 16 vCPUs (AMD EPYC).", "Of these, the runs added for the analysis of the shells (methods run: r²SCAN) used 31 vCPU-minutes.", "Of these, the runs added for the analysis of the Fermi level (methods run: r²SCAN) used 31 vCPU-minutes.", "A calculation may also rest on runs that weren't added for it."]}}